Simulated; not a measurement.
{"step": "RuH2(PF3)4* → RuH2(PF3)3* + PF3*", "covered_by": "CH3*, 4 in the cell, or 2.5 a nm²", "face": "RuAl(100)", "about": "Part of a network of reactions for the thermal atomic layer deposition of RuAl on itself. The slab was cut from the crystal at rev-vdW-DF2's lattice (a = 2.993 Å), and is 8.8 Å thick, with its lowest 57% of atoms held and Al outermost. In rev-vdW-DF2 it had the lowest surface energy of 8 endings of 5 low-index faces that aren't polar, each in its smallest cell, at chemical potentials midway between those of the film's equilibria with its two neighbouring solids. In rev-vdW-DF2's tests of this slab with Cl, CO and an adatom, a finer k-mesh than the energies' moved an energy of adsorption by up to 0.02 eV (0.9%), a wider cell (where the site was the same) by 0.02 eV (0.9%), and more held layers by 0.02 eV (1.2%), where the percentages are of those energies' mean size.", "method": "Plane-wave PAW DFT in our DFT code. rev-vdW-DF2 made the structures and vibrations, from starts that learned potentials proposed, and r²SCAN+rVV10, optB88-vdW and RPBE are single points on those structures. optB88-vdW is close kin to rev-vdW-DF2, so their agreement shows little. RPBE has no dispersion, so it binds large fragments too weakly, to the slab and to each other. A star marks what is adsorbed. Energies are electronic, with no zero-point energy unless they say so. PET-MAD ran with D3 dispersion. The slab is Al72Ru54, with its lowest 72 atoms held, in a cell of 1.61 nm² by 27.5 Å, with a dipole correction. Its k-mesh is 2×2 shifted for structures and 3×3 for energies, which are extrapolated from a Gaussian smearing of 0.2 eV. Each energy had a search for lower electronic states. rev-vdW-DF2's also tested for a magnet, and the other methods have spin only where it found one. In a bond or a structure the slab's atoms are marked (s) and the layer's (l), and z is from the slab's highest atom under the layer alone. Atoms count as bonded within 1.22 times the sum of their covalent radii plus 0.1 Å, and hollows of different stacking aren't told apart. Wavenumbers are with the slab held still, so by the reduced mass the stretch of a bond to one of its atoms is too low, by up to about half where that atom is much the lighter. The layer is held still too, so the stretch of a heavy atom's bond to one of its light atoms can be several times too low. The layer's copies are spectators, and whatever the equation names is added to them. Every structure has that same count, which stay whole on the slab but are arranged anew, and its energy is taken against the layer alone, as its own search arranged it, which needn't be the lowest way. What is added can squeeze the spectators into the rest of a small cell, which can cost more than on a wide face at this coverage. Only a metal atom that is added, bare or in a complex, may bond to spectators, and not if one of its ligands is their like. Any other bond to one counts as another species, and so as another step. Whether such a layer would form, or last at a process's temperature, isn't tested here. Each reactant and product is at its lowest found, in a cell of its own with the whole layer. But RuH2(PF3)4* was sought by landing the free molecule, so a lower form may lie behind a barrier. A path may pass through such a form, and the values still count from the given one.", "the_layer_alone_in_rev-vdW-DF2": {"copies_by_their_bonds": {"C to 1 Al": 4}}, "search": "The learned potential PET-MAD began 18 scans and 40 guesses with the bonds half made, tried tops in 80 further arrangements of the spectators, and refined the lowest. DFT tried 3 of its lowest paths, and a lower one may exist. Moves between sites, of the spectators too, are taken to be faster than the step.", "known_errors": ["Against 15 barriers of small molecules on Ru, Rh, Ir and NiAl, derived from measurements (three are those of functionals that match molecular beams, one of them RPBE), the mean absolute error was 0.41 eV (46% of the mean size) in rev-vdW-DF2, 0.50 (55%) in r²SCAN+rVV10, 0.35 (39%) in optB88-vdW and 0.16 (18%) in RPBE. On average rev-vdW-DF2 put the 7 from the gas 0.56 eV (77%) too low, the 5 splittings on the surface 0.29 eV (31%) too low and the 3 recombinations 0.28 eV (22%) too high. In rev-vdW-DF2, 29 differences between them of over 0.2 eV (0.87 on average) were 58% off, and 86% had the right sign. So rev-vdW-DF2 missed our pass mark (0.2 eV and 25%, with differences under 50% off and 85% right in sign). RPBE met it. Trends between faces are barely tested. No measured case had a halogen, a precursor or a large ligand, or was on Mo or a silicide.", "In all 26 whole reactions that were checked against tabulated enthalpies (of metal halides, carbonyls and RuO₄), all four methods put the way from the gaseous precursor to the film too far uphill, by a mean 1.6 to 1.9 eV a molecule (47% to 57% of the mean size). Their spread doesn't show this error, and how it's shared among the steps is unknown.", "That check is of clean faces. Among spectators only two values were checked, water's binding among O on Ru and CO's barrier to burning among O on Rh (with 0.44 of a layer, against the measured 0.5), and the mean absolute error was 0.18 eV (20% of the mean size) in rev-vdW-DF2, 0.33 (37%) in r²SCAN+rVV10, 0.18 (21%) in optB88-vdW and 0.27 (30%) in RPBE. These are too few for a pass.", "A lower arrangement may exist. A fragment that is no step's reactant has seldom had such a start.", "Of 161 random states and tops on covered faces, a search twice as long from another seed found one lower by over 0.1 eV for 29 (18%), by 1.12 eV at most, and only a higher one for 25. It found one for 1 of the 2 that had none.", "In 14 random cases with no spin in the narrower cells, VASP's r²SCAN+rVV10 gave the saddles' heights over their two ends within 0.008 eV of this program's on average (1.0% of their mean size), and 0.04 eV at worst."], "outcome": "On the lowest proposed path DFT couldn't converge this step's saddle, so the barrier is only an estimate, which may be too high or too low. The top is no stationary point: DFT relaxed it with its reacting coordinates held where PET-MAD's path was highest, and with springs on any other bond within the adsorbate that was about to part. ", "in_rev-vdW-DF2": {"apart": {"RuH2(PF3)4*": "no bond to the slab"}, "at_the_top": {"bonds_to_the_slab_Å": {"F12–Al(s)": [2.14], "F14–Al(s)": [1.96], "F16–Al(s)": [1.78], "H18–Al(s)": [1.9], "H19–Al(s)": [1.83]}, "own_bonds_Å": {"Ru1–P3": 2.23, "F2–P3": 1.58, "P3–F4": 1.58, "P3–F5": 1.58, "Ru1–P7": 2.25, "F6–P7": 1.58, "P7–F8": 1.58, "P7–F9": 1.57, "Ru1–P11": 2.26, "F10–P11": 1.62, "P11–F12": 1.69, "P11–F13": 1.58, "Ru1–P15": 2.55, "F14–P15": 1.77, "P15–F16": 2.12, "P15–F17": 1.64, "Ru1–H18": 1.75, "Ru1–H19": 1.72}, "bader_charge_e": -2.06, "bader_charges_e": {"Ru1": 0.19, "F2": -0.79, "P3": 2.39, "F4": -0.8, "F5": -0.79, "F6": -0.79, "P7": 2.39, "F8": -0.79, "F9": -0.79, "F10": -0.82, "P11": 2.19, "F12": -0.86, "F13": -0.78, "F14": -0.87, "P15": 1.46, "F16": -0.87, "F17": -0.78}, "work_function_eV": {"the_layer_alone": 4.22, "with_it": 4.53}, "wavenumbers_cm-1": "123i 37i 27 30 38 40 46 57 59 62 74 90 93 98 101 140 149 163 177 183 190 194 204 207 244 246 267 277 294 305 314 340 348 357 363 369 444 450 478 492 498 550 574 640 655 702 777 800 806 826 833 840 842 860 870 1516 1683", "to_the_nearest_spectators_Å": ["F4–H(l) 2.61", "F9–H(l) 2.69", "F12–C(l) 3.21"], "structure_Å": "Ru1 0.00 0.00 2.82; F2 -1.72 -1.03 5.46; P3 -1.08 -1.48 4.09; F4 -2.35 -2.19 3.48; F5 -0.33 -2.77 4.62; F6 0.68 2.68 4.63; P7 1.02 1.15 4.47; F8 0.78 0.71 5.96; F9 2.59 1.26 4.53; F10 -1.47 3.08 2.30; P11 -1.65 1.54 2.77; F12 -3.05 1.31 1.86; F13 -2.46 1.88 4.08; F14 3.07 -0.94 1.71; P15 2.08 -1.46 3.08; F16 1.04 -2.52 1.57; F17 2.59 -3.02 3.11; H18 0.99 0.88 1.68; H19 -0.78 -0.89 1.58; Al(s) -3.19 1.32 -0.27; Al(s) 3.12 -0.80 -0.25; Al(s) 1.03 -2.88 -0.17; Al(s) 0.99 1.25 -0.18; Al(s) -1.04 -0.81 -0.23; H(l) -1.90 -4.55 2.47; H(l) 3.66 2.63 2.47; C(l) -5.39 3.51 2.00"}}, "notes": ["The clean face's top is no saddle.", "Where a top lies below the reactants or the products, the barrier is only the rise to the higher of those.", "In RPBE the reactant lies above the free molecule at this structure, so barriers and rates from that state mean little there."], "doubts": ["The barrier to getting through the layer from the gas has no estimate here, and may be what limits this step.", "Some of these results are doubtful; see the notes after them."], "notes_on_the_results": {"doubts": ["In rev-vdW-DF2 2 of 6 starts of RuH2(PF3)4* didn't stay as they were. The lowest of those became RuH2(PF2)(PF3)3* + F*, 2.67 eV below the given state, which may be short-lived."]}, "run_times": ["a search for a fragment's layers with the learned potential PET-MAD (214 atoms): 13,337 s on 16 vCPUs (Intel Xeon).", "anneals by molecular dynamics, and relaxations with a learned potential, and not DFT (142 atoms): 139 s on one shared H100.", "relaxations with a learned potential, and not DFT (142 atoms): 1 s on one shared H100.", "rev-vdW-DF2 relaxation of a slab in our DFT code, 4 runs (142 atoms): 160 to 720 s each on 16 vCPUs (AMD EPYC, Intel Xeon).", "rev-vdW-DF2 single point on a slab in our DFT code, with a search for lower electronic states, 4 runs (142 to 161 atoms): 237 to 1,020 s each on 16 vCPUs (AMD EPYC, Intel Xeon).", "a search for a fragment's poses with the learned potential PET-MAD (145 atoms): 1,086 s on 16 vCPUs (AMD EPYC).", "a search for a step's saddles with the learned potential PET-MAD, 2 runs (145 to 161 atoms): 4,252 to 5,230 s each on 16 vCPUs (Intel Xeon).", "a search for a fragment's poses among spectators with the learned potential PET-MAD (161 atoms): 659 s on 16 vCPUs (AMD EPYC).", "rev-vdW-DF2 search for a saddle and its ends in our DFT code, with the learned potential PET-MAD choosing the steps (161 atoms): 10,124 s on 16 vCPUs (Intel Xeon).", "r²SCAN+rVV10 single point on a slab in our DFT code, with a search for lower electronic states, 2 runs (142 to 161 atoms): 278 to 972 s each on 16 vCPUs (AMD EPYC, Intel Xeon).", "optB88-vdW single point on a slab in our DFT code, with a search for lower electronic states, 2 runs (142 to 161 atoms): 121 to 192 s each on 16 vCPUs (AMD EPYC, Intel Xeon).", "RPBE single point on a slab in our DFT code, with a search for lower electronic states, 2 runs (142 to 161 atoms): 116 to 125 s each on 16 vCPUs (Intel Xeon).", "rev-vdW-DF2 force constants of an adsorbate by finite differences in our DFT code, 4 runs (161 atoms): 610 to 1,740 s each on 16 vCPUs (AMD EPYC, Intel Xeon)."]}